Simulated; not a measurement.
{"formula": "C11H17NO9Zn", "space_group": "P1", "property": "electric field gradients and quadrupole couplings", "method": {"name": "r²SCAN+rVV10", "program": "dft", "known_error": "In our tests on 74 crystals, 83 quadrupole couplings of various elements lay typically 10% from the measured ones, and within 25% four times in five, though small ones can be far off."}, "notes": ["The gradients are for atoms at rest. Vzz is the tensor's principal value of largest size. A coupling is the size of eQVzz/h, for the isotope's tabulated quadrupole moment Q (Stone, IAEA, INDC(NDS)-0833, 2021). A site's number counts its element's sites in the structure's order.", "Our tests had no ²H, and no ¹⁴N in a molecule. Where water or a CH₃, NH₃ or NH₄ group turns, a measured coupling is an average, and can be far smaller.", "The remaining notes are on the crystal's structure and ground state.", "The gap in r²SCAN+rVV10 is typically 20 to 30% too narrow, by our tests."], "caution": "Some of these results are doubtful; see the notes after them.", "structure": {"cell": {"a": 8.612, "b": 9, "c": 9.802, "alpha": 85.94, "beta": 80.64, "gamma": 72.07}, "sites": [["N", "1a", -0.0016, 0.002, 0.0016], ["N", "1a", 0.1811, 0.2469, 0.1106], ["H", "1a", 0.0361, 0.5464, 0.0538], ["H", "1a", 0.0532, 0.9018, 0.2537], ["H", "1a", 0.1297, 0.4006, 0.2709], ["H", "1a", 0.1525, 0.2405, 0.0143], ["H", "1a", 0.1885, 0.6261, 0.7703], ["H", "1a", 0.1673, 0.9136, 0.7009], ["H", "1a", 0.2254, 0.1403, 0.5948], ["H", "1a", 0.2111, 0.734, 0.4205], ["H", "1a", 0.2577, 0.2456, 0.4698], ["H", "1a", 0.3059, 0.5334, 0.6407], ["H", "1a", 0.308, 0.896, 0.5748], ["H", "1a", 0.3489, 0.5982, 0.9262], ["H", "1a", 0.3625, 0.1748, 0.8725], ["H", "1a", 0.5003, 0.6843, 0.4993], ["H", "1a", 0.5005, 0.4248, 0.0998], ["H", "1a", 0.5065, 0.8536, 0.208], ["H", "1a", 0.5187, 0.0638, 0.3258], ["H", "1a", 0.5614, 0.9944, 0.7094], ["H", "1a", 0.5614, 0.3481, 0.592], ["H", "1a", 0.5986, 0.7677, 0.5735], ["H", "1a", 0.603, 0.9204, 0.4124], ["H", "1a", 0.6407, 0.2532, 0.9273], ["H", "1a", 0.677, 0.1173, 0.0681], ["H", "1a", 0.7212, 0.2547, 0.6576], ["H", "1a", 0.7109, 0.6713, 0.0398], ["H", "1a", 0.7542, 0.2782, 0.0559], ["H", "1a", 0.8614, 0.019, 0.8428], ["H", "1a", 0.8672, 0.8997, 0.5626], ["H", "1a", 0.8784, 0.58, 0.1993], ["H", "1a", 0.883, 0.4523, 0.0668], ["H", "1a", 0.9195, 0.6233, 0.5392], ["H", "1a", 0.951, 0.4618, 0.4672], ["H", "1a", 1.0084, 0.9818, 0.5355], ["H", "1a", 0.9876, 0.046, 0.0971], ["Zn", "1a", 0.064, 0.4217, 0.6876], ["Zn", "1a", 0.73, 0.1603, 0.424], ["C", "1a", 0.0632, 0.357, 0.2052], ["C", "1a", 0.1012, 0.8607, 0.9677], ["C", "1a", 0.1532, 0.8002, 0.2163], ["C", "1a", 0.1918, 0.7634, 0.076], ["C", "1a", 0.2425, 0.7047, 0.3123], ["C", "1a", 0.3066, 0.137, 0.1564], ["C", "1a", 0.3183, 0.6277, 0.0345], ["C", "1a", 0.3687, 0.5692, 0.2705], ["C", "1a", 0.4041, 0.531, 0.131], ["C", "1a", 0.4204, 0.026, 0.0526], ["C", "1a", 0.4347, 0.0636, 0.9112], ["C", "1a", 0.4666, 0.4626, 0.3717], ["C", "1a", 0.5202, 0.8838, 0.0988], ["C", "1a", 0.5484, 0.9612, 0.8179], ["C", "1a", 0.6339, 0.7819, 0.0053], ["C", "1a", 0.6501, 0.8201, 0.8644], ["C", "1a", 0.7292, 0.193, 0.9958], ["C", "1a", 0.7779, 0.7133, 0.7639], ["C", "1a", 0.8883, 0.0968, 0.9101], ["C", "1a", 0.9465, 0.2819, 0.2974], ["C", "1a", 0.9574, 0.2122, 0.8184], ["C", "1a", 0.9583, 0.4926, 0.1263], ["O", "1a", 0.0729, 0.2554, 0.8511], ["O", "1a", 0.1198, 0.8101, 0.8483], ["O", "1a", 0.1943, 0.9589, 0.6092], ["O", "1a", 0.2325, 0.5239, 0.7262], ["O", "1a", 0.2461, 0.2414, 0.57], ["O", "1a", 0.3278, 0.1296, 0.28], ["O", "1a", 0.4553, 0.5111, 0.493], ["O", "1a", 0.5112, 0.787, 0.5157], ["O", "1a", 0.5562, 0.3309, 0.3292], ["O", "1a", 0.6244, 0.0105, 0.3603], ["O", "1a", 0.6281, 0.2427, 0.6169], ["O", "1a", 0.7814, 0.7559, 0.6363], ["O", "1a", 0.8732, 0.5906, 0.8078], ["O", "1a", 0.8748, 0.3427, 0.411], ["O", "1a", 0.8907, 0.2707, 0.7143], ["O", "1a", 0.9077, 0.9768, 0.5041], ["O", "1a", 0.9146, 0.1665, 0.2549], ["O", "1a", 1.0076, 0.5273, 0.506]], "relaxed_in": "r²SCAN+rVV10", "starting_structure": "a measured one from the Crystallography Open Database"}, "values": {"sites": {"N1": {"Vzz_1e21_V_per_m2": -6.78, "asymmetry": 0.44, "Vzz_axis": "at 88° to the line to its nearest atom, an H", "isotope": "14N", "quadrupole_coupling_size_MHz": 3.35, "highest_NQR_line_MHz": 2.88}, "N2": {"Vzz_1e21_V_per_m2": -6.79, "asymmetry": 0.41, "Vzz_axis": "at 87° to the line to its nearest atom, an H", "isotope": "14N", "quadrupole_coupling_size_MHz": 3.36, "highest_NQR_line_MHz": 2.86}, "H1": {"Vzz_1e21_V_per_m2": 2.82, "asymmetry": 0.03, "isotope": "2H", "quadrupole_coupling_size_MHz": 0.195, "highest_NQR_line_MHz": 0.148}, "H2": {"Vzz_1e21_V_per_m2": 2.77, "asymmetry": 0.08, "isotope": "2H", "quadrupole_coupling_size_MHz": 0.192, "highest_NQR_line_MHz": 0.148}, "H3": {"Vzz_1e21_V_per_m2": 2.65, "asymmetry": 0.06, "isotope": "2H", "quadrupole_coupling_size_MHz": 0.183, "highest_NQR_line_MHz": 0.14}, "H4": {"Vzz_1e21_V_per_m2": 2.91, "asymmetry": 0.21, "isotope": "2H", "quadrupole_coupling_size_MHz": 0.201, "highest_NQR_line_MHz": 0.161}, "H5": {"Vzz_1e21_V_per_m2": 3.31, "asymmetry": 0.12, "isotope": "2H", "quadrupole_coupling_size_MHz": 0.229, "highest_NQR_line_MHz": 0.178}, "H6": {"Vzz_1e21_V_per_m2": 3.34, "asymmetry": 0.12, "isotope": "2H", "quadrupole_coupling_size_MHz": 0.231, "highest_NQR_line_MHz": 0.18}, "H7": {"Vzz_1e21_V_per_m2": 3.14, "asymmetry": 0.15, "isotope": "2H", "quadrupole_coupling_size_MHz": 0.217, "highest_NQR_line_MHz": 0.171}, "H8": {"Vzz_1e21_V_per_m2": 2.88, "asymmetry": 0.05, "isotope": "2H", "quadrupole_coupling_size_MHz": 0.199, "highest_NQR_line_MHz": 0.152}, "H9": {"Vzz_1e21_V_per_m2": 3.99, "asymmetry": 0.1, "isotope": "2H", "quadrupole_coupling_size_MHz": 0.276, "highest_NQR_line_MHz": 0.214}, "H10": {"Vzz_1e21_V_per_m2": 3.42, "asymmetry": 0.12, "isotope": "2H", "quadrupole_coupling_size_MHz": 0.236, "highest_NQR_line_MHz": 0.184}, "H11": {"Vzz_1e21_V_per_m2": 3.21, "asymmetry": 0.11, "isotope": "2H", "quadrupole_coupling_size_MHz": 0.222, "highest_NQR_line_MHz": 0.172}, "H12": {"Vzz_1e21_V_per_m2": 2.87, "asymmetry": 0.05, "isotope": "2H", "quadrupole_coupling_size_MHz": 0.199, "highest_NQR_line_MHz": 0.152}, "H13": {"Vzz_1e21_V_per_m2": 2.84, "asymmetry": 0.07, "isotope": "2H", "quadrupole_coupling_size_MHz": 0.196, "highest_NQR_line_MHz": 0.151}, "H14": {"Vzz_1e21_V_per_m2": 3.28, "asymmetry": 0.12, "isotope": "2H", "quadrupole_coupling_size_MHz": 0.226, "highest_NQR_line_MHz": 0.176}, "H15": {"Vzz_1e21_V_per_m2": 2.92, "asymmetry": 0.04, "isotope": "2H", "quadrupole_coupling_size_MHz": 0.202, "highest_NQR_line_MHz": 0.153}, "H16": {"Vzz_1e21_V_per_m2": 2.88, "asymmetry": 0.05, "isotope": "2H", "quadrupole_coupling_size_MHz": 0.199, "highest_NQR_line_MHz": 0.152}, "H17": {"Vzz_1e21_V_per_m2": 3.02, "asymmetry": 0.13, "isotope": "2H", "quadrupole_coupling_size_MHz": 0.209, "highest_NQR_line_MHz": 0.163}, "H18": {"Vzz_1e21_V_per_m2": 2.87, "asymmetry": 0.04, "isotope": "2H", "quadrupole_coupling_size_MHz": 0.198, "highest_NQR_line_MHz": 0.151}, "H19": {"Vzz_1e21_V_per_m2": 3.3, "asymmetry": 0.1, "isotope": "2H", "quadrupole_coupling_size_MHz": 0.228, "highest_NQR_line_MHz": 0.177}, "H20": {"Vzz_1e21_V_per_m2": 3.42, "asymmetry": 0.11, "isotope": "2H", "quadrupole_coupling_size_MHz": 0.237, "highest_NQR_line_MHz": 0.184}, "H21": {"Vzz_1e21_V_per_m2": 3.55, "asymmetry": 0.12, "isotope": "2H", "quadrupole_coupling_size_MHz": 0.245, "highest_NQR_line_MHz": 0.191}, "H22": {"Vzz_1e21_V_per_m2": 2.8, "asymmetry": 0.04, "isotope": "2H", "quadrupole_coupling_size_MHz": 0.194, "highest_NQR_line_MHz": 0.147}, "H23": {"Vzz_1e21_V_per_m2": 2.8, "asymmetry": 0.04, "isotope": "2H", "quadrupole_coupling_size_MHz": 0.193, "highest_NQR_line_MHz": 0.147}, "H24": {"Vzz_1e21_V_per_m2": 3.06, "asymmetry": 0.1, "isotope": "2H", "quadrupole_coupling_size_MHz": 0.211, "highest_NQR_line_MHz": 0.164}, "H25": {"Vzz_1e21_V_per_m2": 2.94, "asymmetry": 0.04, "isotope": "2H", "quadrupole_coupling_size_MHz": 0.203, "highest_NQR_line_MHz": 0.155}, "H26": {"Vzz_1e21_V_per_m2": 2.81, "asymmetry": 0.05, "isotope": "2H", "quadrupole_coupling_size_MHz": 0.194, "highest_NQR_line_MHz": 0.148}, "H27": {"Vzz_1e21_V_per_m2": 2.67, "asymmetry": 0.06, "isotope": "2H", "quadrupole_coupling_size_MHz": 0.184, "highest_NQR_line_MHz": 0.141}, "H28": {"Vzz_1e21_V_per_m2": 3.47, "asymmetry": 0.14, "isotope": "2H", "quadrupole_coupling_size_MHz": 0.24, "highest_NQR_line_MHz": 0.188}, "H29": {"Vzz_1e21_V_per_m2": 2.8, "asymmetry": 0.04, "isotope": "2H", "quadrupole_coupling_size_MHz": 0.194, "highest_NQR_line_MHz": 0.147}, "H30": {"Vzz_1e21_V_per_m2": 2.8, "asymmetry": 0.05, "isotope": "2H", "quadrupole_coupling_size_MHz": 0.193, "highest_NQR_line_MHz": 0.147}, "H31": {"Vzz_1e21_V_per_m2": 2.92, "asymmetry": 0.1, "isotope": "2H", "quadrupole_coupling_size_MHz": 0.202, "highest_NQR_line_MHz": 0.157}, "H32": {"Vzz_1e21_V_per_m2": 2.64, "asymmetry": 0.11, "isotope": "2H", "quadrupole_coupling_size_MHz": 0.182, "highest_NQR_line_MHz": 0.142}, "H33": {"Vzz_1e21_V_per_m2": 3.4, "asymmetry": 0.14, "isotope": "2H", "quadrupole_coupling_size_MHz": 0.235, "highest_NQR_line_MHz": 0.185}, "H34": {"Vzz_1e21_V_per_m2": 2.98, "asymmetry": 0.2, "isotope": "2H", "quadrupole_coupling_size_MHz": 0.206, "highest_NQR_line_MHz": 0.165}, "Zn1": {"Vzz_1e21_V_per_m2": -2.67, "asymmetry": 0.33, "isotope": "67Zn", "quadrupole_coupling_size_MHz": 7.87, "highest_NQR_line_MHz": 2.31}, "Zn2": {"Vzz_1e21_V_per_m2": 2.09, "asymmetry": 0.71, "isotope": "67Zn", "quadrupole_coupling_size_MHz": 6.17, "highest_NQR_line_MHz": 1.71}, "C1": {"Vzz_1e21_V_per_m2": 2.61, "asymmetry": 0.44}, "C2": {"Vzz_1e21_V_per_m2": 3.46, "asymmetry": 0.45}, "C3": {"Vzz_1e21_V_per_m2": 3.26, "asymmetry": 0.16}, "C4": {"Vzz_1e21_V_per_m2": 2.3, "asymmetry": 0.72}, "C5": {"Vzz_1e21_V_per_m2": 3.4, "asymmetry": 0.05}, "C6": {"Vzz_1e21_V_per_m2": 3.44, "asymmetry": 0.41}, "C7": {"Vzz_1e21_V_per_m2": 3.22, "asymmetry": 0.12}, "C8": {"Vzz_1e21_V_per_m2": 2.71, "asymmetry": 0.47}, "C9": {"Vzz_1e21_V_per_m2": 3.4, "asymmetry": 0.07}, "C10": {"Vzz_1e21_V_per_m2": 2.4, "asymmetry": 0.6}, "C11": {"Vzz_1e21_V_per_m2": 3.21, "asymmetry": 0.15}, "C12": {"Vzz_1e21_V_per_m2": 3.76, "asymmetry": 0.38}, "C13": {"Vzz_1e21_V_per_m2": 3.2, "asymmetry": 0.12}, "C14": {"Vzz_1e21_V_per_m2": 3.46, "asymmetry": 0.09}, "C15": {"Vzz_1e21_V_per_m2": 3.39, "asymmetry": 0.07}, "C16": {"Vzz_1e21_V_per_m2": 2.63, "asymmetry": 0.5}, "C17": {"Vzz_1e21_V_per_m2": 1.33, "asymmetry": 0.07}, "C18": {"Vzz_1e21_V_per_m2": 3.83, "asymmetry": 0.42}, "C19": {"Vzz_1e21_V_per_m2": 2.77, "asymmetry": 0.39}, "C20": {"Vzz_1e21_V_per_m2": 4.05, "asymmetry": 0.39}, "C21": {"Vzz_1e21_V_per_m2": 4.0, "asymmetry": 0.38}, "C22": {"Vzz_1e21_V_per_m2": 1.16, "asymmetry": 0.16}, "O1": {"Vzz_1e21_V_per_m2": -9.56, "asymmetry": 0.98, "isotope": "17O", "quadrupole_coupling_size_MHz": 5.92, "highest_NQR_line_MHz": 1.57}, "O2": {"Vzz_1e21_V_per_m2": -13.4, "asymmetry": 0.64, "isotope": "17O", "quadrupole_coupling_size_MHz": 8.32, "highest_NQR_line_MHz": 2.34}, "O3": {"Vzz_1e21_V_per_m2": -12.0, "asymmetry": 0.86, "isotope": "17O", "quadrupole_coupling_size_MHz": 7.46, "highest_NQR_line_MHz": 2.02}, "O4": {"Vzz_1e21_V_per_m2": -13.0, "asymmetry": 0.75, "isotope": "17O", "quadrupole_coupling_size_MHz": 8.03, "highest_NQR_line_MHz": 2.22}, "O5": {"Vzz_1e21_V_per_m2": -13.8, "asymmetry": 0.74, "isotope": "17O", "quadrupole_coupling_size_MHz": 8.54, "highest_NQR_line_MHz": 2.36}, "O6": {"Vzz_1e21_V_per_m2": -13.4, "asymmetry": 0.55, "isotope": "17O", "quadrupole_coupling_size_MHz": 8.31, "highest_NQR_line_MHz": 2.37}, "O7": {"Vzz_1e21_V_per_m2": -12.6, "asymmetry": 0.7, "isotope": "17O", "quadrupole_coupling_size_MHz": 7.79, "highest_NQR_line_MHz": 2.16}, "O8": {"Vzz_1e21_V_per_m2": -12.2, "asymmetry": 0.88, "isotope": "17O", "quadrupole_coupling_size_MHz": 7.55, "highest_NQR_line_MHz": 2.04}, "O9": {"Vzz_1e21_V_per_m2": -12.5, "asymmetry": 0.6, "isotope": "17O", "quadrupole_coupling_size_MHz": 7.75, "highest_NQR_line_MHz": 2.19}, "O10": {"Vzz_1e21_V_per_m2": -13.3, "asymmetry": 0.62, "isotope": "17O", "quadrupole_coupling_size_MHz": 8.26, "highest_NQR_line_MHz": 2.33}, "O11": {"Vzz_1e21_V_per_m2": -11.2, "asymmetry": 0.87, "isotope": "17O", "quadrupole_coupling_size_MHz": 6.92, "highest_NQR_line_MHz": 1.87}, "O12": {"Vzz_1e21_V_per_m2": -12.6, "asymmetry": 0.69, "isotope": "17O", "quadrupole_coupling_size_MHz": 7.78, "highest_NQR_line_MHz": 2.17}, "O13": {"Vzz_1e21_V_per_m2": -12.4, "asymmetry": 0.56, "isotope": "17O", "quadrupole_coupling_size_MHz": 7.69, "highest_NQR_line_MHz": 2.18}, "O14": {"Vzz_1e21_V_per_m2": -10.2, "asymmetry": 0.74, "isotope": "17O", "quadrupole_coupling_size_MHz": 6.3, "highest_NQR_line_MHz": 1.74}, "O15": {"Vzz_1e21_V_per_m2": -10.3, "asymmetry": 0.77, "isotope": "17O", "quadrupole_coupling_size_MHz": 6.39, "highest_NQR_line_MHz": 1.75}, "O16": {"Vzz_1e21_V_per_m2": -14.3, "asymmetry": 0.65, "isotope": "17O", "quadrupole_coupling_size_MHz": 8.88, "highest_NQR_line_MHz": 2.49}, "O17": {"Vzz_1e21_V_per_m2": -9.55, "asymmetry": 0.98, "isotope": "17O", "quadrupole_coupling_size_MHz": 5.91, "highest_NQR_line_MHz": 1.57}, "O18": {"Vzz_1e21_V_per_m2": -9.64, "asymmetry": 0.9, "isotope": "17O", "quadrupole_coupling_size_MHz": 5.97, "highest_NQR_line_MHz": 1.61}}}, "ground_state": {"method": "r²SCAN+rVV10", "program": "dft", "energy_above_hull_meV_per_atom": 110, "magnetic_order": "none"}, "notes_on_the_results": {"notes": ["By Löwdin's projections, N1's p orbital along the axis of Vzz holds 1.58 electrons, and the two across it 1.24 each on average; N2's p orbital along the axis of Vzz holds 1.58 electrons, and the two across it 1.24 each on average. These counts move charge from anions to cations, so they compare only between sites with like neighbours, and to about 0.03 electron. In our tests such counts followed large changes of a gradient, but not always those of about 10%.", "Where the asymmetry is near 1, Vzz's sign and axis say little."]}, "run_times": {"this_property": ["r²SCAN+rVV10 single point with electric field gradients (78 atoms, 64 k-points): 68 s on 16 vCPUs (AMD EPYC).", "r²SCAN+rVV10 single point (78 atoms, 64 k-points): 1.9 min on 16 vCPUs (AMD EPYC).", "Together these used 49 vCPU-minutes."]}}